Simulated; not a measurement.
{"formula": "MgPdO3", "space_group": "R3c", "property": "electronic permittivity and Born charges", "method": {"name": "HSE06 perturbation theory, with the ions held, on the structure from r²SCAN", "program": "our DFT code", "known_error": "In our tests of HSE06 on 19 crystals without moments, the electronic permittivity was typically 2% from the measured one, and at worst 35% too low."}, "notes": ["The indices and the reflectance, at normal incidence, hold well below the gap and above the vibrations, and the polarisability is by Clausius and Mossotti's relation. A single permittivity is a mean over directions, and the single index and the reflectance follow from the mean electronic permittivity. The principal indices are listed lowest first, and the birefringence is their spread.", "Tensors have x along a and y in the plane of a and b, and a Born tensor is that of the atom at its site's listed position, with a row for each direction of the field.", "The structure's stability wasn't tested in HSE06."], "caution": "Some of these results are doubtful; see the notes after them.", "structure": {"cell": {"a": 5.121, "c": 13.665}, "sites": [["Mg", "6a", 0, 0, 0], ["Pd", "6a", 0, 0, 0.2026], ["O", "18b", 0.0372, 0.3626, 0.2724]], "relaxed_in": "r²SCAN", "starting_structure": "a calculated one from the Open Quantum Materials Database"}, "values": {"electronic_permittivity": 8.74, "refractive_index": 2.96, "principal_refractive_indices": [2.903, 2.903, 3.059], "birefringence": 0.157, "reflectance_below_the_gap": 0.244, "electronic_polarisability_Å3_per_formula_unit": 8.9, "electronic_permittivity_tensor": [[8.43, 0, 0], [0, 8.43, 0], [0, 0, 9.36]], "born_charges_e": [{"site": "Mg", "mean": 1.96, "tensor": [[1.97, 0.17, 0], [-0.17, 1.97, 0], [0, 0, 1.93]]}, {"site": "Pd", "mean": 3.78, "tensor": [[3.47, 1.98, 0], [-1.98, 3.47, 0], [0, 0, 4.38]]}, {"site": "O", "mean": -1.91, "tensor": [[-0.89, -0.06, 0.18], [-0.11, -2.75, -1.6], [0.32, -1.57, -2.1]]}]}, "ground_state": {"method": "r²SCAN", "program": "our DFT code", "energy_above_hull_meV_per_atom": 33, "magnetic_order": "none"}, "repeats": [{"of": "the electrons' response", "report": ["Electronic permittivity: no result. By our estimate, VASP's finite fields in HSE06 would take longer for this cell and gap than we allow."]}], "notes_on_the_results": {"notes": ["Where the gap without exact exchange is narrow or closed, as it is here, HSE06's electronic permittivity can be far off.", "The remaining notes are on the crystal's structure and ground state.", "In our tests on compounds of Rh, Ir, Pd, Pt or Au with oxygen or a halogen, so narrow a gap in r²SCAN was typically 45 to 65% narrower than HSE06's, which may itself be too wide."]}, "run_times": {"this_property": ["Our DFT code, HSE06 single point (10 atoms, 108 k-points): 14 s on 16 vCPUs (Intel Xeon).", "Our DFT code, HSE06 DFPT permittivity and Born charges with their ground state (10 atoms, 108 k-points, further k-points of its own for the field's response): 42 s on 16 vCPUs (Intel Xeon).", "Together these used 15 vCPU-minutes."]}}